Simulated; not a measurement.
{"formula": "La2MgRuC", "space_group": "P4/mmm", "property": "optical response and colour of a metal", "method": {"name": "r²SCAN", "program": "dft", "known_error": "In our tests on 21 metals, its reflectance near 633 nm missed the measured one by 4 percentage points in the median, but by 19 to 28 in copper, TiN and AuAl₂, and in an earlier test by 38 in VN."}, "notes": ["The spectrum is that of independent particles, without local fields or spin–orbit coupling. The free electrons' damping isn't calculated, but taken as 0.1 eV. The transitions between bands are smeared by 0.1 eV, and their lifetimes, which would smooth peaks and dips, are left out.", "A reflectance is a flat surface's at normal incidence, and the colour is that of its mirror reflection in daylight. They and ε are means over polarisations. The film is free-standing and has that mean ε, and the sunlight is AM1.5G. The sphere is far smaller than the wavelength, and a value for a range is a mean over photon energy.", "r²SCAN misplaces the f levels of La, so the transitions from or to them are unreliable.", "The lowest plasmon is taken as the first energy at which ε₁ rises through zero with an ε₂ under 2, or under 5 if that zero is sharp. The strongest peak of energy loss can lie far higher."], "values": {"unscreened_plasma_energy_of_free_electrons_eV": 3.57, "least_unscreened_plasma_energy_over_polarisations_eV": 3.38, "polarisation_of_plasmon_and_onset": "along c", "lowest_plasmon_eV": 5.68, "interband_onset_eV": null, "reflectance_percent": {"450 nm": 49, "550 nm": 55, "633 nm": 53, "650 nm": 55}, "permittivity_at_633_nm": {"ε1": -2.9, "ε2": 15}, "interband_ε2": {"0.5 eV": 29, "0.75 eV": 39, "1 eV": 28, "1.25 eV": 25, "1.5 eV": 29, "2 eV": 15, "3 eV": 9.2, "5 eV": 6.1}, "plasmonic_quality_−ε1/ε2_at_633_nm": 0.19, "colour_CIELAB": {"L*": 78, "a*": -2, "b*": 5, "C*": 5}, "sunlight_absorbed_by_an_opaque_piece_percent": 44, "daylight_through_a_10_nm_film_percent": 29, "width_of_hyperbolic_range_eV": 0.0, "absorption_of_a_small_sphere_in_water_um2_per_um3": {"400 to 700 nm": 21, "700 to 1350 nm": 5.5}, "mean_interband_ε2_from_800_to_2500_nm": 30}, "structure": {"cell": {"a": 5.418, "c": 3.933}, "sites": [["La", "2e", 0, 0.5, 0.5], ["Mg", "1a", 0, 0, 0], ["Ru", "1c", 0.5, 0.5, 0], ["C", "1d", 0.5, 0.5, 0.5]], "relaxed_in": "r²SCAN", "starting_structure": "a calculated one from the Alexandria database"}, "ground_state": {"method": "r²SCAN", "program": "dft", "energy_above_hull_meV_per_atom": 74, "magnetic_order": "none"}, "notes_on_the_results": {"notes": ["The free electrons' plasma energy is 3.57 eV (3.4 across c and 3.9 along c). The plasmon is given for light polarised along c, where the crystal conducts best. That polarisation's ε₁ first rises through zero at 0.48 eV, but with an ε₂ of 41 that is too damped to count as a plasmon. The lowest zero that is sharp, or has little loss, is the plasmon at 5.68 eV. By axis, the lowest plasmons are: none under 8 eV (a zero at 0.90 eV is too damped) across c and 5.68 eV (a zero at 0.48 eV is too damped) along c.", "Up to 8 eV, the mean ε₂ of the transitions between bands has local peaks of 43 at 0.7 eV and 6.4 at 6.1 eV. For light polarised along c, the ε₂ of the transitions between bands is already over 1 at 0.3 eV, the lowest energy that is looked at, so no onset is given. A clear window, in which it stays under 1 just above the plasmon, is looked for only where the plasmon lies under 5 eV.", "At 633 nm, by axis, ε is 2.3 + 14i across c and −13 + 17i along c. Depending on the polarisation, it reflects 45% across c and 69% along c, a contrast of 24 points.", "Between 0.5 and 5 eV, a small sphere of it in water absorbs with its most prominent peak at 4.64 eV, where its cross-section for each volume is 78 μm² per μm³ and ε is −1.8 + 5.5i for the polarisation that absorbs most. The sphere's plasmon needs ε₁ near −3.5 and a small ε₂.", "From 5.69 eV to 6.09 eV, ε₁ is negative for one polarisation and positive for another, and that is the widest of several such stretches. But to count as hyperbolic it has to be larger in size than ε₂ in both, and no such range is 0.05 eV wide. Within that stretch it comes nearest at 5.91 eV, where ε is −1.2 + 6.4i across c and 1.1 + 5.7i along c."]}, "run_times": {"this_property": ["r²SCAN single point with independent-particle optics (5 atoms, 504 k-points, 252-point k-mesh for the optics, 90 bands, k·p interpolation between the k-points): 36 s on 4 vCPUs (AMD EPYC)."]}}